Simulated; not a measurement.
{"formula": "Sc8RhCu2", "space_group": "C2/m", "property": "electric field gradients and quadrupole couplings", "method": {"name": "r²SCAN", "program": "dft", "known_error": "In our tests on 74 crystals, none a known magnet or with a U, 83 quadrupole couplings lay typically 10% from the measured ones, but small ones can be far off, and in four salts with nearly degenerate d orbitals Fe's Mössbauer splittings were mostly 1.6 to 3 times too large."}, "notes": ["The gradients are for atoms at rest. Vzz is the tensor's principal value of largest size. A coupling is the size of eQVzz/h, for the isotope's tabulated quadrupole moment Q (Stone, IAEA, INDC(NDS)-0833, 2021). A site's number counts its element's sites in the structure's order.", "The gradients are those of the magnetic state, whose order, uneven filling of the orbitals or slight distortion can give a site a gradient or an asymmetry that the structure's symmetry forbids. Where it makes a site's atoms differ, the largest is given. An NQR line leaves out the hyperfine field of that order, which would split it."], "caution": "Some of these results are doubtful; see the notes after them.", "structure": {"cell": {"a": 15.849, "b": 4.752, "c": 6.254, "beta": 108.93}, "sites": [["Sc", "4i", 0.094, 0, 0.4477], ["Sc", "4i", 0.1689, 0, 0.9756], ["Sc", "4i", 0.3052, 0, 0.6909], ["Sc", "4i", 0.4696, 0, 0.2122], ["Rh", "2a", 0, 0, 0], ["Cu", "4i", 0.3184, 0, 0.293]], "relaxed_in": "r²SCAN", "starting_structure": "a calculated one from the Alexandria database"}, "values": {"sites": {"Sc1": {"Vzz_1e21_V_per_m2": 2.13, "asymmetry": 0.95, "isotope": "45Sc", "quadrupole_coupling_size_MHz": 11.3, "highest_NQR_line_MHz": 2.19}, "Sc2": {"Vzz_1e21_V_per_m2": -2.59, "asymmetry": 0.17, "isotope": "45Sc", "quadrupole_coupling_size_MHz": 13.8, "highest_NQR_line_MHz": 2.94}, "Sc3": {"Vzz_1e21_V_per_m2": -1.26, "asymmetry": 0.29, "isotope": "45Sc", "quadrupole_coupling_size_MHz": 6.71, "highest_NQR_line_MHz": 1.43}, "Sc4": {"Vzz_1e21_V_per_m2": 1.59, "asymmetry": 0.1, "isotope": "45Sc", "quadrupole_coupling_size_MHz": 8.45, "highest_NQR_line_MHz": 1.81}, "Rh": {"Vzz_1e21_V_per_m2": -5.25, "asymmetry": 0.79}, "Cu": {"Vzz_1e21_V_per_m2": -4.01, "asymmetry": 0.51, "Vzz_axis": "along b", "isotope": "63Cu", "quadrupole_coupling_size_MHz": 21.3, "highest_NQR_line_MHz": 11.1}}}, "ground_state": {"method": "r²SCAN", "program": "dft", "energy_above_hull_meV_per_atom": 4, "magnetic_order": "antiferromagnetic", "kind_of_order_is_decided_in_this_method": false}, "notes_on_the_results": {"notes": ["By Löwdin's projections, Cu's d orbitals hold 9.64 electrons, and dxy + dx²−y² − (dxz + dyz)/2 − dz² is 0.00, with z along the axis of Vzz. These counts move charge from anions to cations, so they compare only between sites with like neighbours, and to about 0.03 electron. A positive imbalance makes Vzz more positive, but uneven p orbitals, which aren't counted, often outweigh it.", "At Sc1, Sc2, Sc3, Sc4 and Rh, a coarser mesh of k-points may change the gradient by up to a quarter, or by 0.04 × 10²¹ V/m² where it is small.", "Where the asymmetry is near 1, Vzz's sign and axis say little.", "The remaining notes are on the crystal's structure and ground state.", "The magnetic order is undecided, since the lowest states are too close to rank with confidence. Only some starts reach its moments, and DFT often gives such a metal moments that the real one lacks, so this one's may not be real."]}, "run_times": {"this_property": ["r²SCAN single point with electric field gradients, 2 runs (22 atoms, spin-polarised): 1.7 min (225 k-points) and 3.7 min (480 k-points) on 16 vCPUs (AMD EPYC).", "r²SCAN single point (22 atoms, 225 k-points, spin-polarised): 2.2 min on 16 vCPUs (AMD EPYC).", "Together these used 2.0 vCPU-hours."]}}